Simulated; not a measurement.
{"material": "MgLa on Ge(110)", "family": "metallic compounds on silicon and germanium", "design": {"semiconductor": "Ge", "face": "(110)", "contact": "MgLa"}, "name": "MgLa on Ge(110)", "semiconductor": "Ge", "semiconductor_face": "(110)", "contact": "MgLa", "contact_structure": "relaxed from COD 1523871", "contact_space_group": "Pm-3m", "spin": "none, so any magnetic order is left out", "terminating_element": null, "segregated_element": null, "method": "Periodic cells of alternating semiconductor and contact, each with two interfaces and its own orientation of the contact, which takes the strain. The learned potential PET-MAD chose each cell's endings and arrangement. Our DFT code then relaxed all but the semiconductor's middle in r²SCAN (PAW, 480 eV). That build's own runs of the bulk crystals set its energies and levels against tables of the crystals' lattices, energies of formation and HSE06 band edges. Those tables and the comparison with measurements were made beforehand, with older builds of our DFT code. The potential searched cells 2, 3 and 4 twice, on slabs with 6 and with 12 Å of the contact, and the first structure was kept unless the second was over 0.02 J/m² lower by that potential. A barrier joins r²SCAN's Fermi level to the bulk's HSE06 band edges through the electrostatic potential in that middle, with spin–orbit coupling in the valence edge. It and the interface energy are means of the cell's two interfaces. The interface energy is against the bulk semiconductor and the strained contact, whose strain energy is the learned potential's, at the chemical potentials given, which are in the middle of any range that is left free, and against the pure element for any added atoms. That with no reservoir has each cell at the potentials that favour it least, of those that the two crystals allow. A relaxation has settled once its forces are under 0.12 eV/Å and the next step promises under 0.03 eV, or once they are under 0.35 eV/Å and two steps have gained under 0.03 eV.", "check_against_measurements": {"summary": "This method failed its comparison with measurements on such contacts. Against published barriers of 12 compound contacts on Si and Ge, half of them sputtered nitrides and most with one reading, it was 0.30 eV off (root mean square). The difference between two contacts was 0.36 eV off, which is worse than the 0.26 eV of predicting none, and had the right sign in only 7 of 18 pairs that differ by 0.2 eV or more. Three of the nitrides, including the worst miss, had an amorphous layer at the interface, which the calculation lacks, but it fails without them too. SiGe and interface energies are unchecked. So these values are this method's, and aren't known to be a real contact's.", "properties": {}}, "known_limit": "In the comparison with measurements, six of the seven contacts on Ge whose electron barriers were calculated under 0.35 eV measure 0.49 to 0.60 eV. So a low calculated electron barrier on Ge, or a high one for holes, is probably not a real contact's.", "notes": ["every interface is clean and at 0 K; the search lets the outer 3 to 4 Å of each crystal mix, which for a reactive metal can take up most or all of the contact, as that may be only 11 Å thick", "the search is short and can miss the lowest arrangement, and the barriers have no image lowering or band bending", "the k-mesh is shifted to leave out the zone's centre, so states at a band's very edge aren't sampled; a negative barrier means that the Fermi level lies in the band, and its size is rough", "VASP supplied the band edges' small steps from the k-mesh to the true extrema, and the spin–orbit shift"], "caution": "Some of these results are doubtful; see the notes after them.", "electron_barrier_eV": 0.5, "hole_barrier_eV": 0.15, "hse06_band_gap_eV": 0.65, "interface_energy_J_per_m2": -1.78, "interface_energy_with_no_reservoir_J_per_m2": -1.69, "values_are": "means over the cells", "cells_without_a_result": 0, "barrier_standard_error_eV": 0.09, "barrier_standard_error_is": "from the difference between a cell's two interfaces", "chemical_potentials_against_the_elements_eV": {"Ge": 0.0, "Mg": -0.13, "La": -0.13}, "cells": [{"contact_face": "(110)", "contact_strains_percent": [0.8, 0.8], "area_angstrom2": 45.6, "formula": "Ge50La13Mg8", "electron_barrier_eV": 0.33, "hole_barrier_eV": 0.32, "interface_energy_J_per_m2": -1.87, "rough_electron_barriers_at_the_semiconductors_upper_and_lower_faces_from_the_field_in_its_middle_eV": [0.51, 0.15], "depth_of_the_deepest_atom_whose_bonding_differs_from_the_bulks_angstrom": 3.7, "k_mesh": [4, 4, 1], "largest_force_eV_per_angstrom": 0.054, "relaxation_settled": true, "thickest_mixed_layer_angstrom": 5.3, "contact_atoms": 21, "contact_atoms_over_3.6_angstrom_from_the_semiconductors": 4, "structure_from_the_learned_potential": {"lattice_angstrom": [[4.013, 5.676, 0.0], [-4.013, 5.676, 0.0], [-0.216, -6.075, 38.488]], "species": ["Mg", "Mg", "La", "La", "Ge", "Ge", "Ge", "La", "La", "La", "La", "Ge", "Ge", "Ge", "Ge", "Ge", "Ge", "Ge", "Ge", "Ge", "Ge", "Ge", "Ge", "Ge", "Ge", "Ge", "Ge", "Ge", "Ge", "Ge", "Ge", "Ge", "Ge", "Ge", "Ge", "Ge", "Ge", "Ge", "Ge", "Ge", "Ge", "Ge", "Ge", "Ge", "Ge", "Ge", "Ge", "Ge", "Ge", "Ge", "Ge", "La", "Ge", "Ge", "Ge", "Ge", "La", "Mg", "La", "Mg", "Ge", "Ge", "Ge", "Mg", "La", "La", "Mg", "Mg", "Mg", "La", "La"], "cartesian_positions_angstrom": [[-2.362, 7.001, -16.217], [2.3, 7.02, -16.318], [-0.014, 9.702, -16.174], [-0.001, 4.261, -16.032], [0.0, 7.06, -14.677], [1.973, 3.004, -14.059], [-1.97, 2.994, -14.082], [-2.016, 5.761, -12.797], [2.031, 5.772, -12.809], [0.008, 8.618, -11.747], [0.001, 2.956, -11.689], [0.008, 5.612, -10.194], [0.007, -0.074, -10.194], [-1.994, 7.089, -9.978], [2.009, 7.086, -9.975], [0.0, 4.286, -8.077], [0.001, 9.964, -8.075], [2.008, 2.849, -8.014], [-2.006, 2.848, -8.012], [-2.007, 7.095, -6.02], [2.007, 7.095, -6.02], [-4.013, 5.676, -6.02], [0.0, 5.676, -6.02], [0.0, 9.932, -4.013], [0.0, 4.257, -4.013], [-2.007, 8.514, -4.013], [-2.007, 2.838, -4.013], [-2.007, 7.095, -2.007], [2.007, 7.095, -2.007], [-4.013, 5.676, -2.007], [0.0, 5.676, -2.007], [0.0, 9.932, 0.0], [0.0, 4.257, 0.0], [-2.007, 8.514, 0.0], [-2.007, 2.838, 0.0], [-2.007, 7.095, 2.007], [2.007, 7.095, 2.007], [-4.013, 5.676, 2.007], [0.0, 5.676, 2.007], [0.0, 9.932, 4.013], [0.0, 4.257, 4.013], [-2.007, 8.514, 4.013], [-2.007, 2.838, 4.013], [-2.007, 7.095, 6.02], [2.007, 7.095, 6.02], [-4.013, 5.676, 6.02], [0.0, 5.676, 6.02], [2.08, 2.95, 7.911], [-2.033, 2.925, 7.991], [0.026, 9.99, 8.041], [-0.016, 4.497, 8.306], [0.068, 1.383, 9.431], [-1.041, 7.197, 9.913], [1.307, 7.748, 10.522], [-0.018, 9.979, 10.779], [1.677, 3.166, 11.561], [-1.062, 4.733, 11.849], [0.11, 8.394, 13.017], [2.544, 5.785, 13.039], [1.275, 2.339, 14.103], [-1.537, 2.769, 14.431], [-2.744, 5.051, 14.457], [-0.299, 6.42, 14.707], [2.216, 6.609, 16.546], [-0.183, 9.019, 16.505], [-0.187, 4.137, 16.676], [-2.562, 6.553, 16.797], [-2.317, 3.658, 19.451], [1.882, 3.489, 19.509], [-0.13, 6.391, 19.354], [-0.339, 0.808, 19.596]]}, "structure_relaxed_in_r2scan": {"lattice_angstrom": [[4.013, 5.676, 0.0], [-4.013, 5.676, 0.0], [-0.208, -5.976, 38.523]], "species": ["Mg", "Mg", "La", "La", "Ge", "Ge", "Ge", "La", "La", "La", "La", "Ge", "Ge", "Ge", "Ge", "Ge", "Ge", "Ge", "Ge", "Ge", "Ge", "Ge", "Ge", "Ge", "Ge", "Ge", "Ge", "Ge", "Ge", "Ge", "Ge", "Ge", "Ge", "Ge", "Ge", "Ge", "Ge", "Ge", "Ge", "Ge", "Ge", "Ge", "Ge", "Ge", "Ge", "Ge", "Ge", "Ge", "Ge", "Ge", "Ge", "La", "Ge", "Ge", "Ge", "Ge", "La", "Mg", "La", "Mg", "Ge", "Ge", "Ge", "Mg", "La", "La", "Mg", "Mg", "Mg", "La", "La"], "cartesian_positions_angstrom": [[-2.333, 7.031, -16.18], [2.258, 7.044, -16.27], [-0.036, 9.726, -16.212], [-0.016, 4.255, -15.942], [-0.011, 7.1, -14.65], [2.008, 2.995, -14.002], [-2.036, 2.997, -14.026], [-1.973, 5.762, -12.777], [1.986, 5.79, -12.803], [-0.01, 8.657, -11.6], [-0.004, 2.906, -11.699], [0.002, 5.577, -10.164], [-0.003, -0.051, -10.135], [-2.001, 7.062, -9.952], [1.996, 7.068, -9.958], [0.0, 4.28, -8.053], [-0.0, 9.957, -8.049], [2.009, 2.854, -8.004], [-2.01, 2.855, -8.005], [-2.007, 7.095, -6.02], [2.007, 7.095, -6.02], [-4.013, 5.676, -6.02], [0.0, 5.676, -6.02], [0.0, 9.932, -4.013], [0.0, 4.257, -4.013], [-2.007, 8.514, -4.013], [-2.007, 2.838, -4.013], [-2.007, 7.095, -2.007], [2.007, 7.095, -2.007], [-4.013, 5.676, -2.007], [0.0, 5.676, -2.007], [0.0, 9.932, 0.0], [0.0, 4.257, 0.0], [-2.007, 8.514, 0.0], [-2.007, 2.838, 0.0], [-2.007, 7.095, 2.007], [2.007, 7.095, 2.007], [-4.013, 5.676, 2.007], [0.0, 5.676, 2.007], [0.0, 9.932, 4.013], [0.0, 4.257, 4.013], [-2.007, 8.514, 4.013], [-2.007, 2.838, 4.013], [-2.007, 7.095, 6.02], [2.007, 7.095, 6.02], [-4.013, 5.676, 6.02], [0.0, 5.676, 6.02], [2.05, 2.974, 7.887], [-2.013, 2.897, 8.001], [0.041, 9.955, 8.022], [-0.001, 4.501, 8.302], [0.066, 1.338, 9.401], [-1.057, 7.203, 9.858], [1.3, 7.714, 10.529], [-0.029, 9.923, 10.77], [1.721, 3.228, 11.516], [-1.034, 4.735, 11.763], [0.13, 8.328, 13.029], [2.515, 5.779, 13.046], [1.306, 2.379, 14.104], [-1.534, 2.758, 14.388], [-2.7, 5.051, 14.454], [-0.353, 6.374, 14.744], [2.132, 6.569, 16.516], [-0.194, 9.072, 16.504], [-0.248, 4.074, 16.666], [-2.571, 6.56, 16.776], [-2.418, 3.729, 19.518], [1.939, 3.57, 19.565], [-0.145, 6.419, 19.504], [-0.329, 0.953, 19.571]]}}, {"contact_face": "(100)", "contact_strains_percent": [7.0, 0.8], "area_angstrom2": 68.3, "formula": "Ge77La18Mg13", "electron_barrier_eV": 0.57, "hole_barrier_eV": 0.09, "interface_energy_J_per_m2": -1.91, "rough_electron_barriers_at_the_semiconductors_upper_and_lower_faces_from_the_field_in_its_middle_eV": [0.78, 0.35], "depth_of_the_deepest_atom_whose_bonding_differs_from_the_bulks_angstrom": 4.0, "k_mesh": [6, 2, 1], "largest_force_eV_per_angstrom": 0.158, "relaxation_settled": false, "thickest_mixed_layer_angstrom": 7.3, "contact_atoms": 31, "contact_atoms_over_3.6_angstrom_from_the_semiconductors": 3, "structure_from_the_learned_potential": {"lattice_angstrom": [[0.0, 5.676, 0.0], [-12.04, 0.0, 0.0], [5.987, -1.457, 38.225]], "species": ["Ge", "Mg", "Mg", "Mg", "Ge", "Ge", "Ge", "Mg", "Mg", "La", "La", "Ge", "Ge", "La", "Ge", "Ge", "Ge", "Ge", "Ge", "La", "La", "Ge", "Ge", "Ge", "Ge", "Ge", "Ge", "Ge", "Ge", "Ge", "Ge", "Ge", "Ge", "Ge", "Ge", "Ge", "Ge", "Ge", "Ge", "Ge", "Ge", "Ge", "Ge", "Ge", "Ge", "Ge", "Ge", "Ge", "Ge", "Ge", "Ge", "Ge", "Ge", "Ge", "Ge", "Ge", "Ge", "Ge", "Ge", "Ge", "Ge", "Ge", "Ge", "Ge", "Ge", "Ge", "Ge", "Ge", "Ge", "Ge", "Ge", "Ge", "Ge", "Ge", "Ge", "Ge", "La", "La", "Ge", "Ge", "Ge", "Ge", "La", "Ge", "Ge", "Ge", "La", "La", "Ge", "Mg", "Ge", "Ge", "Mg", "Mg", "Mg", "Ge", "La", "La", "La", "La", "Mg", "Mg", "Mg", "Mg", "La", "La", "La", "La"], "cartesian_positions_angstrom": [[-9.896, 1.981, -15.938], [-6.47, 4.728, -16.483], [-4.471, 2.478, -16.004], [-0.688, 5.14, -14.54], [-8.271, 3.554, -14.861], [-5.522, 0.572, -14.556], [-2.36, 3.05, -14.507], [-11.732, 2.26, -14.017], [-3.132, 0.744, -13.122], [-8.358, 0.73, -13.407], [-5.49, 3.43, -13.08], [-10.731, 4.572, -12.854], [-0.462, 0.617, -11.8], [-1.615, 3.42, -11.458], [-10.525, 2.453, -11.53], [-4.096, 1.783, -10.785], [-7.051, 4.846, -10.592], [-6.591, 1.814, -10.49], [-4.486, 4.949, -10.497], [-9.988, -0.067, -9.963], [-2.023, 0.32, -8.985], [-9.966, 2.604, -8.204], [-6.118, 2.626, -8.116], [-7.95, 4.206, -8.078], [-4.185, 4.156, -8.031], [-11.864, 4.212, -8.016], [-1.974, 3.014, -8.023], [-2.007, 1.419, -6.02], [-10.033, 1.419, -6.02], [-6.02, 1.419, -6.02], [0.0, 0.0, -6.02], [-8.027, 0.0, -6.02], [-4.013, 0.0, -6.02], [0.0, 4.257, -4.013], [-8.027, 4.257, -4.013], [-4.013, 4.257, -4.013], [-10.033, 2.838, -4.013], [-6.02, 2.838, -4.013], [-2.007, 2.838, -4.013], [-10.033, 1.419, -2.007], [-6.02, 1.419, -2.007], [-2.007, 1.419, -2.007], [-8.027, 0.0, -2.007], [-4.013, 0.0, -2.007], [0.0, 0.0, -2.007], [-8.027, 4.257, 0.0], [-4.013, 4.257, 0.0], [0.0, 4.257, 0.0], [-6.02, 2.838, 0.0], [-2.007, 2.838, 0.0], [-10.033, 2.838, 0.0], [-6.02, 1.419, 2.007], [-2.007, 1.419, 2.007], [-10.033, 1.419, 2.007], [-4.013, 0.0, 2.007], [0.0, 0.0, 2.007], [-8.027, 0.0, 2.007], [-4.013, 4.257, 4.013], [0.0, 4.257, 4.013], [-8.027, 4.257, 4.013], [-2.007, 2.838, 4.013], [-10.033, 2.838, 4.013], [-6.02, 2.838, 4.013], [-2.007, 1.419, 6.02], [-10.033, 1.419, 6.02], [-6.02, 1.419, 6.02], [0.0, 0.0, 6.02], [-8.027, 0.0, 6.02], [-4.013, 0.0, 6.02], [-5.884, 2.775, 8.08], [-10.12, 2.84, 8.02], [-12.025, 4.375, 8.131], [-3.955, 4.343, 8.056], [-8.034, 4.178, 8.196], [-1.952, 2.69, 8.266], [-4.523, 0.855, 9.333], [-7.833, 1.033, 9.888], [-1.826, 0.016, 10.364], [-10.753, 2.115, 10.421], [-5.124, 5.057, 11.214], [-10.812, 5.289, 10.647], [-8.725, 3.918, 10.994], [-4.323, 2.331, 12.214], [-0.945, 2.856, 11.694], [-7.543, 2.235, 12.611], [-3.444, 5.076, 13.278], [-7.072, 5.085, 13.527], [-10.41, 2.095, 13.666], [-1.596, 1.234, 13.57], [-0.016, 4.856, 13.204], [-6.266, 2.226, 14.737], [-9.986, 4.972, 15.057], [-2.14, 3.369, 15.105], [-4.144, 0.806, 15.45], [-8.266, 3.206, 16.139], [-10.199, 1.159, 16.69], [-4.869, 3.565, 17.058], [-1.095, 0.563, 16.595], [-10.848, 3.776, 17.92], [-7.253, 0.476, 17.273], [-4.043, 0.689, 18.797], [-2.032, 3.365, 18.734], [-9.827, 0.932, 19.441], [-7.472, 3.4, 19.124], [-4.32, 3.42, 21.366], [-1.276, 0.486, 20.741], [-9.321, 3.843, 21.747], [-6.833, 0.7, 21.091]]}, "structure_relaxed_in_r2scan": {"lattice_angstrom": [[0.0, 5.676, 0.0], [-12.04, 0.0, 0.0], [6.946, -1.652, 38.634]], "species": ["Ge", "Mg", "Mg", "Mg", "Ge", "Ge", "Ge", "Mg", "Mg", "La", "La", "Ge", "Ge", "La", "Ge", "Ge", "Ge", "Ge", "Ge", "La", "La", "Ge", "Ge", "Ge", "Ge", "Ge", "Ge", "Ge", "Ge", "Ge", "Ge", "Ge", "Ge", "Ge", "Ge", "Ge", "Ge", "Ge", "Ge", "Ge", "Ge", "Ge", "Ge", "Ge", "Ge", "Ge", "Ge", "Ge", "Ge", "Ge", "Ge", "Ge", "Ge", "Ge", "Ge", "Ge", "Ge", "Ge", "Ge", "Ge", "Ge", "Ge", "Ge", "Ge", "Ge", "Ge", "Ge", "Ge", "Ge", "Ge", "Ge", "Ge", "Ge", "Ge", "Ge", "Ge", "La", "La", "Ge", "Ge", "Ge", "Ge", "La", "Ge", "Ge", "Ge", "La", "La", "Ge", "Mg", "Ge", "Ge", "Mg", "Mg", "Mg", "Ge", "La", "La", "La", "La", "Mg", "Mg", "Mg", "Mg", "La", "La", "La", "La"], "cartesian_positions_angstrom": [[-10.094, 2.131, -16.29], [-6.877, 5.214, -16.863], [-5.718, 2.394, -16.068], [-0.761, 4.855, -14.763], [-8.251, 3.492, -15.347], [-5.71, 0.35, -14.305], [-2.667, 2.787, -14.737], [-11.954, 2.043, -14.259], [-3.338, 0.621, -12.972], [-8.673, 0.633, -13.876], [-5.742, 3.277, -12.899], [-10.947, 4.459, -12.811], [-0.629, 0.399, -11.891], [-1.816, 3.244, -11.478], [-10.732, 2.151, -11.924], [-4.315, 1.726, -10.66], [-7.069, 4.778, -10.474], [-6.861, 1.811, -10.345], [-4.498, 4.772, -10.464], [-9.932, -0.012, -9.992], [-2.121, 0.293, -8.992], [-9.971, 2.627, -8.211], [-6.154, 2.607, -8.083], [-7.96, 4.195, -8.013], [-4.157, 4.042, -7.998], [-11.855, 4.27, -8.044], [-1.884, 2.964, -8.062], [-2.007, 1.419, -6.02], [-10.033, 1.419, -6.02], [-6.02, 1.419, -6.02], [0.0, 0.0, -6.02], [-8.027, 0.0, -6.02], [-4.013, 0.0, -6.02], [0.0, 4.257, -4.013], [-8.027, 4.257, -4.013], [-4.013, 4.257, -4.013], [-10.033, 2.838, -4.013], [-6.02, 2.838, -4.013], [-2.007, 2.838, -4.013], [-10.033, 1.419, -2.007], [-6.02, 1.419, -2.007], [-2.007, 1.419, -2.007], [-8.027, 0.0, -2.007], [-4.013, 0.0, -2.007], [0.0, 0.0, -2.007], [-8.027, 4.257, 0.0], [-4.013, 4.257, 0.0], [0.0, 4.257, 0.0], [-6.02, 2.838, 0.0], [-2.007, 2.838, 0.0], [-10.033, 2.838, 0.0], [-6.02, 1.419, 2.007], [-2.007, 1.419, 2.007], [-10.033, 1.419, 2.007], [-4.013, 0.0, 2.007], [0.0, 0.0, 2.007], [-8.027, 0.0, 2.007], [-4.013, 4.257, 4.013], [0.0, 4.257, 4.013], [-8.027, 4.257, 4.013], [-2.007, 2.838, 4.013], [-10.033, 2.838, 4.013], [-6.02, 2.838, 4.013], [-2.007, 1.419, 6.02], [-10.033, 1.419, 6.02], [-6.02, 1.419, 6.02], [0.0, 0.0, 6.02], [-8.027, 0.0, 6.02], [-4.013, 0.0, 6.02], [-5.982, 2.738, 8.075], [-10.11, 2.852, 8.057], [-12.061, 4.313, 8.04], [-4.082, 4.32, 8.038], [-8.037, 4.277, 8.245], [-2.005, 2.664, 8.321], [-4.73, 0.849, 9.336], [-8.159, 1.078, 10.059], [-2.082, -0.116, 10.304], [-11.008, 2.337, 10.614], [-5.517, 4.994, 11.11], [-11.076, 5.387, 10.226], [-9.374, 4.061, 11.61], [-4.603, 2.316, 12.155], [-1.209, 2.871, 11.886], [-7.776, 2.244, 12.781], [-3.839, 5.082, 13.187], [-7.367, 5.105, 13.61], [-10.543, 2.22, 14.162], [-1.74, 0.975, 13.477], [0.262, 4.934, 12.851], [-6.428, 2.233, 14.825], [-10.007, 5.088, 15.534], [-2.081, 3.501, 14.661], [-4.162, 0.938, 15.32], [-8.264, 3.232, 16.448], [-10.231, 1.124, 17.336], [-4.79, 3.701, 16.85], [-1.086, 0.661, 16.498], [-10.536, 3.828, 18.579], [-7.204, 0.478, 17.5], [-3.891, 0.883, 18.512], [-1.824, 3.568, 18.269], [-9.264, 1.004, 20.078], [-7.002, 3.351, 19.422], [-3.613, 3.388, 21.2], [-0.909, 0.788, 20.118], [-8.669, 3.781, 22.348], [-6.072, 0.612, 21.309]]}}, {"contact_face": "(100)", "contact_strains_percent": [0.8, -4.9], "area_angstrom2": 91.1, "formula": "Ge118La27Mg18", "electron_barrier_eV": 0.66, "hole_barrier_eV": -0.01, "interface_energy_J_per_m2": -1.72, "rough_electron_barriers_at_the_semiconductors_upper_and_lower_faces_from_the_field_in_its_middle_eV": [0.84, 0.47], "k_mesh": [4, 2, 1], "largest_force_eV_per_angstrom": 0.066, "relaxation_settled": true, "thickest_mixed_layer_angstrom": 6.9, "contact_atoms": 45, "contact_atoms_over_3.6_angstrom_from_the_semiconductors": 10, "structure_from_the_learned_potential": {"lattice_angstrom": [[8.027, 0.0, 0.0], [0.0, 11.351, 0.0], [-0.871, -0.715, 44.274]], "species": ["Mg", "Mg", "Mg", "Mg", "Mg", "La", "Ge", "Ge", "Ge", "Ge", "Ge", "La", "La", "La", "La", "Ge", "Mg", "La", "Ge", "Ge", "Ge", "Ge", "La", "Ge", "Ge", "Ge", "Ge", "Ge", "Ge", "Ge", "Ge", "Ge", "Ge", "Ge", "Ge", "Ge", "Ge", "Ge", "Ge", "Ge", "Ge", "Ge", "Ge", "Ge", "Ge", "Ge", "Ge", "Ge", "Ge", "Ge", "Ge", "Ge", "Ge", "Ge", "Ge", "Ge", "Ge", "Ge", "Ge", "Ge", "Ge", "Ge", "Ge", "Ge", "Ge", "Ge", "Ge", "Ge", "Ge", "Ge", "Ge", "Ge", "Ge", "Ge", "Ge", "Ge", "Ge", "Ge", "Ge", "Ge", "Ge", "Ge", "Ge", "Ge", "Ge", "Ge", "Ge", "Ge", "Ge", "Ge", "Ge", "Ge", "Ge", "Ge", "Ge", "Ge", "Ge", "Ge", "Ge", "Ge", "Ge", "Ge", "Ge", "Ge", "Ge", "Ge", "Ge", "Ge", "Ge", "Ge", "Ge", "Ge", "Ge", "Ge", "Ge", "Ge", "Ge", "Ge", "Ge", "La", "La", "La", "Ge", "Ge", "Ge", "Ge", "Ge", "Ge", "La", "La", "Ge", "Ge", "Ge", "Ge", "La", "La", "La", "Mg", "Mg", "Mg", "Mg", "Ge", "Mg", "Mg", "Ge", "La", "La", "La", "La", "La", "La", "Mg", "Mg", "Mg", "Mg", "Mg", "Mg", "La", "La", "La", "La", "La", "La"], "cartesian_positions_angstrom": [[3.108, 9.354, -18.227], [3.83, 2.634, -17.815], [7.539, 9.206, -17.87], [6.855, 2.636, -17.724], [3.539, 5.679, -17.55], [7.472, 5.962, -16.898], [1.944, 7.578, -16.729], [1.472, 3.513, -16.77], [3.842, 11.41, -16.768], [5.239, 4.146, -16.049], [6.584, 0.093, -16.323], [1.229, 9.882, -15.043], [4.785, 8.813, -15.367], [7.745, 2.477, -14.6], [3.789, 1.934, -14.442], [7.354, 7.73, -14.227], [5.907, 5.412, -13.797], [2.027, 5.744, -14.114], [1.344, 0.631, -13.031], [3.427, 10.676, -12.588], [2.864, 8.258, -12.547], [5.406, 7.746, -12.446], [6.493, 10.684, -12.422], [7.879, 4.3, -12.121], [3.973, 4.219, -12.1], [5.928, 2.611, -12.076], [1.845, 2.809, -11.908], [2.11, 7.159, -10.272], [0.027, 5.742, -10.149], [5.958, 7.039, -10.135], [3.987, -0.001, -10.12], [0.104, 11.272, -10.054], [3.982, 5.555, -10.011], [6.067, 1.383, -9.938], [1.998, 1.451, -9.856], [2.002, 8.466, -8.108], [6.002, 8.501, -8.087], [3.986, 9.924, -8.082], [0.008, 4.333, -8.075], [0.005, 9.912, -8.024], [6.038, 2.868, -8.002], [4.011, 4.239, -7.976], [1.995, 2.895, -7.937], [6.02, 7.095, -6.02], [6.02, 1.419, -6.02], [2.007, 7.095, -6.02], [2.007, 1.419, -6.02], [0.0, 0.0, -6.02], [0.0, 5.676, -6.02], [4.013, 0.0, -6.02], [4.013, 5.676, -6.02], [0.0, 9.932, -4.013], [0.0, 4.257, -4.013], [4.013, 9.932, -4.013], [4.013, 4.257, -4.013], [2.007, 2.838, -4.013], [2.007, 8.514, -4.013], [6.02, 2.838, -4.013], [6.02, 8.514, -4.013], [2.007, 1.419, -2.007], [2.007, 7.095, -2.007], [6.02, 1.419, -2.007], [6.02, 7.095, -2.007], [4.013, 5.676, -2.007], [4.013, 0.0, -2.007], [0.0, 5.676, -2.007], [0.0, 0.0, -2.007], [4.013, 4.257, 0.0], [4.013, 9.932, 0.0], [0.0, 4.257, 0.0], [0.0, 9.932, 0.0], [6.02, 8.514, 0.0], [6.02, 2.838, 0.0], [2.007, 8.514, 0.0], [2.007, 2.838, 0.0], [6.02, 7.095, 2.007], [6.02, 1.419, 2.007], [2.007, 7.095, 2.007], [2.007, 1.419, 2.007], [0.0, 0.0, 2.007], [0.0, 5.676, 2.007], [4.013, 0.0, 2.007], [4.013, 5.676, 2.007], [0.0, 9.932, 4.013], [0.0, 4.257, 4.013], [4.013, 9.932, 4.013], [4.013, 4.257, 4.013], [2.007, 2.838, 4.013], [2.007, 8.514, 4.013], [6.02, 2.838, 4.013], [6.02, 8.514, 4.013], [2.007, 1.419, 6.02], [2.007, 7.095, 6.02], [6.02, 1.419, 6.02], [6.02, 7.095, 6.02], [4.013, 5.676, 6.02], [4.013, 0.0, 6.02], [0.0, 5.676, 6.02], [0.0, 0.0, 6.02], [3.975, 4.227, 7.988], [6.003, 8.508, 8.026], [8.01, 4.252, 8.054], [1.982, 2.794, 8.029], [0.018, 9.913, 8.036], [2.068, 8.52, 8.044], [4.045, 9.996, 8.071], [5.99, 2.8, 8.101], [5.89, 6.963, 9.969], [0.083, 5.831, 9.98], [3.824, 5.535, 10.039], [7.921, 0.045, 10.033], [2.137, 1.325, 10.025], [2.073, 7.318, 10.178], [4.111, 11.19, 10.244], [5.932, 1.63, 10.317], [2.911, 3.087, 11.684], [5.41, 8.314, 11.976], [0.903, 4.546, 11.933], [7.354, 9.969, 12.144], [5.619, 4.554, 12.397], [2.447, 9.516, 12.524], [0.134, 1.59, 12.82], [2.367, 5.932, 13.511], [7.396, 7.779, 13.527], [3.202, 1.167, 13.524], [5.464, 10.789, 13.638], [5.457, 2.014, 14.337], [0.322, 4.514, 14.314], [4.389, 7.568, 14.954], [3.109, 3.657, 15.644], [6.685, 9.34, 15.557], [2.241, 9.604, 15.714], [1.665, 0.779, 15.558], [5.467, 5.358, 16.759], [0.52, 6.942, 16.18], [4.673, 11.371, 16.571], [7.32, 2.928, 16.586], [0.153, 10.502, 17.333], [3.462, 6.174, 18.339], [5.996, 8.359, 18.183], [2.762, 9.084, 18.352], [1.495, 4.373, 18.432], [2.0, 1.35, 18.344], [6.85, 5.43, 18.973], [6.709, 1.011, 18.916], [4.473, 3.162, 19.726], [4.546, 10.875, 20.641], [4.61, 7.694, 21.189], [0.296, 2.898, 20.77], [0.479, 10.634, 20.731], [0.825, 7.371, 20.51], [6.51, 5.205, 21.984], [6.398, 1.217, 22.976], [6.916, 9.194, 23.154], [2.626, 5.009, 21.941], [2.647, 1.332, 22.844], [2.233, 9.281, 23.076], [4.611, 3.759, 24.143], [4.558, 10.638, 24.91], [4.486, 6.825, 24.21], [0.492, 3.475, 24.443], [0.434, 11.404, 25.704], [0.574, 6.623, 24.216]]}, "structure_relaxed_in_r2scan": {"lattice_angstrom": [[8.027, 0.0, 0.0], [0.0, 11.351, 0.0], [-0.706, -0.61, 44.463]], "species": ["Mg", "Mg", "Mg", "Mg", "Mg", "La", "Ge", "Ge", "Ge", "Ge", "Ge", "La", "La", "La", "La", "Ge", "Mg", "La", "Ge", "Ge", "Ge", "Ge", "La", "Ge", "Ge", "Ge", "Ge", "Ge", "Ge", "Ge", "Ge", "Ge", "Ge", "Ge", "Ge", "Ge", "Ge", "Ge", "Ge", "Ge", "Ge", "Ge", "Ge", "Ge", "Ge", "Ge", "Ge", "Ge", "Ge", "Ge", "Ge", "Ge", "Ge", "Ge", "Ge", "Ge", "Ge", "Ge", "Ge", "Ge", "Ge", "Ge", "Ge", "Ge", "Ge", "Ge", "Ge", "Ge", "Ge", "Ge", "Ge", "Ge", "Ge", "Ge", "Ge", "Ge", "Ge", "Ge", "Ge", "Ge", "Ge", "Ge", "Ge", "Ge", "Ge", "Ge", "Ge", "Ge", "Ge", "Ge", "Ge", "Ge", "Ge", "Ge", "Ge", "Ge", "Ge", "Ge", "Ge", "Ge", "Ge", "Ge", "Ge", "Ge", "Ge", "Ge", "Ge", "Ge", "Ge", "Ge", "Ge", "Ge", "Ge", "Ge", "Ge", "Ge", "Ge", "Ge", "Ge", "La", "La", "La", "Ge", "Ge", "Ge", "Ge", "Ge", "Ge", "La", "La", "Ge", "Ge", "Ge", "Ge", "La", "La", "La", "Mg", "Mg", "Mg", "Mg", "Ge", "Mg", "Mg", "Ge", "La", "La", "La", "La", "La", "La", "Mg", "Mg", "Mg", "Mg", "Mg", "Mg", "La", "La", "La", "La", "La", "La"], "cartesian_positions_angstrom": [[3.087, 9.311, -18.142], [3.818, 2.474, -17.773], [7.474, 9.252, -17.822], [6.971, 2.387, -17.663], [3.376, 5.471, -17.452], [7.647, 5.914, -16.91], [2.154, 7.517, -16.473], [1.443, 3.415, -16.927], [3.886, 11.367, -16.726], [5.377, 4.083, -16.266], [6.472, 0.094, -16.165], [1.279, 10.072, -15.248], [4.817, 8.821, -15.277], [7.834, 2.478, -14.559], [3.914, 1.973, -14.419], [7.482, 7.737, -14.314], [5.873, 5.421, -13.906], [2.007, 5.955, -13.795], [1.476, 0.653, -13.046], [3.535, 10.766, -12.462], [2.887, 8.429, -12.468], [5.43, 7.685, -12.496], [6.638, 10.563, -12.498], [7.843, 4.263, -12.109], [4.023, 4.128, -12.111], [5.974, 2.532, -12.032], [1.852, 2.795, -11.835], [2.12, 7.169, -10.24], [0.029, 5.741, -10.149], [5.968, 7.048, -10.158], [3.991, 0.074, -10.023], [0.106, 11.218, -10.046], [3.998, 5.557, -10.056], [6.111, 1.346, -9.894], [1.951, 1.438, -9.798], [1.999, 8.48, -8.083], [5.996, 8.486, -8.088], [3.993, 9.918, -8.065], [0.013, 4.339, -8.064], [-0.011, 9.898, -8.01], [6.046, 2.876, -7.999], [4.015, 4.25, -7.997], [1.993, 2.914, -7.918], [6.02, 7.095, -6.02], [6.02, 1.419, -6.02], [2.007, 7.095, -6.02], [2.007, 1.419, -6.02], [0.0, 0.0, -6.02], [0.0, 5.676, -6.02], [4.013, 0.0, -6.02], [4.013, 5.676, -6.02], [0.0, 9.932, -4.013], [0.0, 4.257, -4.013], [4.013, 9.932, -4.013], [4.013, 4.257, -4.013], [2.007, 2.838, -4.013], [2.007, 8.514, -4.013], [6.02, 2.838, -4.013], [6.02, 8.514, -4.013], [2.007, 1.419, -2.007], [2.007, 7.095, -2.007], [6.02, 1.419, -2.007], [6.02, 7.095, -2.007], [4.013, 5.676, -2.007], [4.013, 0.0, -2.007], [0.0, 5.676, -2.007], [0.0, 0.0, -2.007], [4.013, 4.257, 0.0], [4.013, 9.932, 0.0], [0.0, 4.257, 0.0], [0.0, 9.932, 0.0], [6.02, 8.514, 0.0], [6.02, 2.838, 0.0], [2.007, 8.514, 0.0], [2.007, 2.838, 0.0], [6.02, 7.095, 2.007], [6.02, 1.419, 2.007], [2.007, 7.095, 2.007], [2.007, 1.419, 2.007], [0.0, 0.0, 2.007], [0.0, 5.676, 2.007], [4.013, 0.0, 2.007], [4.013, 5.676, 2.007], [0.0, 9.932, 4.013], [0.0, 4.257, 4.013], [4.013, 9.932, 4.013], [4.013, 4.257, 4.013], [2.007, 2.838, 4.013], [2.007, 8.514, 4.013], [6.02, 2.838, 4.013], [6.02, 8.514, 4.013], [2.007, 1.419, 6.02], [2.007, 7.095, 6.02], [6.02, 1.419, 6.02], [6.02, 7.095, 6.02], [4.013, 5.676, 6.02], [4.013, 0.0, 6.02], [0.0, 5.676, 6.02], [0.0, 0.0, 6.02], [3.98, 4.245, 8.01], [5.992, 8.524, 8.003], [8.0, 4.25, 8.052], [1.977, 2.806, 8.026], [0.012, 9.91, 8.026], [2.059, 8.526, 8.03], [4.026, 10.002, 8.07], [5.983, 2.797, 8.096], [5.895, 6.995, 9.943], [0.095, 5.855, 9.956], [3.814, 5.605, 10.031], [7.852, 0.11, 9.966], [2.115, 1.312, 10.016], [2.066, 7.375, 10.2], [4.059, 11.133, 10.28], [5.84, 1.628, 10.324], [2.855, 3.046, 11.689], [5.429, 8.318, 11.981], [0.917, 4.584, 11.946], [7.321, 10.009, 12.074], [5.583, 4.454, 12.22], [2.425, 9.462, 12.601], [0.163, 1.59, 12.844], [2.342, 5.944, 13.521], [7.513, 7.893, 13.487], [3.161, 1.166, 13.531], [5.485, 10.782, 13.636], [5.427, 1.984, 14.329], [0.296, 4.497, 14.308], [4.452, 7.591, 14.898], [3.073, 3.624, 15.625], [6.771, 9.41, 15.563], [2.31, 9.569, 15.788], [1.681, 0.73, 15.575], [5.459, 5.439, 16.809], [0.469, 6.893, 16.2], [4.726, 11.343, 16.651], [7.254, 2.875, 16.587], [0.212, 10.485, 17.44], [3.413, 6.061, 18.416], [5.942, 8.248, 18.058], [2.805, 8.997, 18.399], [1.385, 4.42, 18.231], [2.026, 1.453, 18.274], [6.795, 5.354, 19.042], [6.831, 1.085, 19.086], [4.453, 3.127, 20.005], [4.706, 10.798, 20.647], [4.723, 7.643, 21.07], [0.566, 3.054, 20.796], [0.76, 10.771, 20.833], [0.946, 7.122, 20.63], [6.545, 5.131, 22.193], [6.478, 1.263, 22.888], [6.992, 9.228, 23.087], [2.891, 5.044, 22.374], [2.941, 1.361, 22.894], [2.405, 9.211, 23.147], [4.866, 3.602, 24.557], [4.694, 10.647, 25.005], [4.674, 6.904, 24.486], [0.697, 3.391, 24.468], [0.697, 11.41, 25.464], [0.623, 6.77, 24.539]]}}, {"contact_face": "(110)", "contact_strains_percent": [0.8, 0.8], "area_angstrom2": 68.3, "formula": "Ge78La18Mg14", "electron_barrier_eV": 0.44, "hole_barrier_eV": 0.22, "interface_energy_J_per_m2": -1.62, "depth_of_the_deepest_atom_whose_bonding_differs_from_the_bulks_angstrom": 3.9, "k_mesh": [4, 4, 1], "largest_force_eV_per_angstrom": 0.105, "relaxation_settled": true, "thickest_mixed_layer_angstrom": 5.3, "contact_atoms": 32, "contact_atoms_over_3.6_angstrom_from_the_semiconductors": 8, "structure_from_the_learned_potential": {"lattice_angstrom": [[4.013, 5.676, 0.0], [-8.027, 5.676, 0.0], [0.073, -3.473, 39.652]], "species": ["La", "Mg", "La", "Mg", "Mg", "La", "Ge", "Ge", "Mg", "Mg", "Ge", "La", "La", "La", "Ge", "La", "Ge", "Ge", "La", "Ge", "Ge", "Ge", "Ge", "Ge", "Ge", "Ge", "Ge", "Ge", "Ge", "Ge", "Ge", "Ge", "Ge", "Ge", "Ge", "Ge", "Ge", "Ge", "Ge", "Ge", "Ge", "Ge", "Ge", "Ge", "Ge", "Ge", "Ge", "Ge", "Ge", "Ge", "Ge", "Ge", "Ge", "Ge", "Ge", "Ge", "Ge", "Ge", "Ge", "Ge", "Ge", "Ge", "Ge", "Ge", "Ge", "Ge", "Ge", "Ge", "Ge", "Ge", "Ge", "Ge", "Ge", "Ge", "Ge", "Ge", "Ge", "Ge", "Ge", "La", "La", "Ge", "Ge", "Ge", "Ge", "Ge", "La", "Ge", "La", "Ge", "Mg", "Mg", "Mg", "Ge", "Ge", "Ge", "Ge", "Ge", "La", "La", "Mg", "La", "Mg", "Mg", "Mg", "Mg", "Mg", "La", "La", "La"], "cartesian_positions_angstrom": [[-3.164, 4.317, -17.669], [-1.308, 7.204, -17.756], [-4.537, 8.682, -17.604], [-2.291, 11.316, -16.977], [0.219, 2.79, -16.742], [2.1, 5.965, -16.85], [-3.77, 10.085, -14.932], [-6.144, 9.322, -14.764], [-0.928, 5.074, -15.3], [-3.852, 6.853, -15.132], [2.138, 8.195, -14.786], [-0.891, 8.971, -14.749], [-7.235, 6.948, -13.291], [-3.968, 8.66, -12.079], [-1.881, 6.472, -13.292], [1.208, 5.986, -12.771], [-4.354, 5.635, -12.778], [-0.98, 8.323, -11.834], [-2.167, 3.998, -11.53], [-3.972, 11.234, -10.265], [-6.186, 7.335, -10.203], [0.059, 5.509, -9.986], [-4.156, 5.887, -10.15], [-1.906, 7.073, -9.892], [0.008, 4.208, -7.955], [-6.022, 8.495, -8.04], [2.075, 7.013, -10.024], [-4.019, 9.969, -8.102], [-2.011, 2.816, -8.048], [-4.009, 4.315, -8.117], [-2.004, 8.561, -7.974], [-2.007, 7.095, -6.02], [-6.02, 7.095, -6.02], [2.007, 7.095, -6.02], [-4.013, 5.676, -6.02], [-8.027, 5.676, -6.02], [0.0, 5.676, -6.02], [-4.013, 4.257, -4.013], [-4.013, 9.932, -4.013], [0.0, 4.257, -4.013], [-2.007, 8.514, -4.013], [-6.02, 8.514, -4.013], [-2.007, 2.838, -4.013], [-2.007, 7.095, -2.007], [-6.02, 7.095, -2.007], [2.007, 7.095, -2.007], [-4.013, 5.676, -2.007], [-8.027, 5.676, -2.007], [0.0, 5.676, -2.007], [-4.013, 4.257, -0.0], [-4.013, 9.932, -0.0], [0.0, 4.257, -0.0], [-2.007, 8.514, 0.0], [-6.02, 8.514, 0.0], [-2.007, 2.838, 0.0], [-2.007, 7.095, 2.007], [-6.02, 7.095, 2.007], [2.007, 7.095, 2.007], [-4.013, 5.676, 2.007], [-8.027, 5.676, 2.007], [0.0, 5.676, 2.007], [-4.013, 4.257, 4.013], [-4.013, 9.932, 4.013], [0.0, 4.257, 4.013], [-2.007, 8.514, 4.013], [-6.02, 8.514, 4.013], [-2.007, 2.838, 4.013], [-2.007, 7.095, 6.02], [-6.02, 7.095, 6.02], [2.007, 7.095, 6.02], [-4.013, 5.676, 6.02], [-8.027, 5.676, 6.02], [0.0, 5.676, 6.02], [-3.945, 9.868, 8.081], [-4.008, 4.139, 8.081], [1.861, 3.01, 8.089], [-0.195, 4.416, 8.045], [-1.983, 2.694, 8.117], [-1.949, 8.238, 8.18], [-4.387, 6.811, 9.897], [2.128, 6.005, 10.195], [-1.016, 6.128, 9.855], [-2.726, 4.388, 10.478], [-3.141, 10.127, 10.479], [1.312, 2.983, 10.63], [-7.133, 6.535, 11.821], [-0.938, 8.861, 12.201], [-2.925, 6.242, 12.594], [-0.767, 3.693, 12.729], [0.893, 6.388, 12.934], [-4.698, 9.022, 12.775], [-5.329, 6.235, 13.934], [3.413, 6.194, 14.28], [-3.161, 4.664, 14.599], [1.183, 2.524, 14.836], [-2.816, 2.256, 14.862], [-2.742, 9.845, 14.786], [0.971, 4.997, 15.091], [-1.616, 7.052, 15.483], [-4.801, 9.124, 16.745], [-7.096, 6.351, 16.933], [-1.022, 3.558, 16.844], [-4.379, 4.922, 17.065], [1.301, 6.314, 17.458], [-3.433, 3.01, 19.396], [-5.166, 6.947, 19.314], [1.347, 4.029, 19.643], [-2.777, 9.52, 19.738], [-0.504, 1.025, 20.035], [-1.793, 6.079, 19.477]]}, "structure_relaxed_in_r2scan": {"lattice_angstrom": [[4.013, 5.676, 0.0], [-8.027, 5.676, 0.0], [0.207, -3.452, 39.802]], "species": ["La", "Mg", "La", "Mg", "Mg", "La", "Ge", "Ge", "Mg", "Mg", "Ge", "La", "La", "La", "Ge", "La", "Ge", "Ge", "La", "Ge", "Ge", "Ge", "Ge", "Ge", "Ge", "Ge", "Ge", "Ge", "Ge", "Ge", "Ge", "Ge", "Ge", "Ge", "Ge", "Ge", "Ge", "Ge", "Ge", "Ge", "Ge", "Ge", "Ge", "Ge", "Ge", "Ge", "Ge", "Ge", "Ge", "Ge", "Ge", "Ge", "Ge", "Ge", "Ge", "Ge", "Ge", "Ge", "Ge", "Ge", "Ge", "Ge", "Ge", "Ge", "Ge", "Ge", "Ge", "Ge", "Ge", "Ge", "Ge", "Ge", "Ge", "Ge", "Ge", "Ge", "Ge", "Ge", "Ge", "La", "La", "Ge", "Ge", "Ge", "Ge", "Ge", "La", "Ge", "La", "Ge", "Mg", "Mg", "Mg", "Ge", "Ge", "Ge", "Ge", "Ge", "La", "La", "Mg", "La", "Mg", "Mg", "Mg", "Mg", "Mg", "La", "La", "La"], "cartesian_positions_angstrom": [[-3.052, 4.291, -17.717], [-1.268, 7.201, -17.735], [-4.562, 8.558, -17.606], [-2.344, 11.272, -17.049], [0.21, 2.823, -16.778], [2.06, 5.968, -16.89], [-3.78, 10.079, -14.96], [-6.131, 9.303, -14.748], [-0.942, 5.056, -15.252], [-3.826, 6.809, -15.122], [2.171, 8.179, -14.759], [-0.889, 8.992, -14.7], [-7.268, 6.943, -13.266], [-3.993, 8.668, -12.115], [-1.898, 6.496, -13.248], [1.183, 6.002, -12.756], [-4.328, 5.597, -12.732], [-1.007, 8.404, -11.832], [-2.15, 4.037, -11.443], [-3.975, 11.236, -10.234], [-6.205, 7.356, -10.204], [0.103, 5.5, -9.973], [-4.161, 5.928, -10.111], [-1.868, 7.087, -9.905], [0.012, 4.214, -7.942], [-6.025, 8.496, -8.029], [2.095, 7.016, -10.034], [-4.021, 9.957, -8.082], [-2.007, 2.818, -8.044], [-4.012, 4.301, -8.096], [-2.009, 8.558, -7.969], [-2.007, 7.095, -6.02], [-6.02, 7.095, -6.02], [2.007, 7.095, -6.02], [-4.013, 5.676, -6.02], [-8.027, 5.676, -6.02], [0.0, 5.676, -6.02], [-4.013, 4.257, -4.013], [-4.013, 9.932, -4.013], [0.0, 4.257, -4.013], [-2.007, 8.514, -4.013], [-6.02, 8.514, -4.013], [-2.007, 2.838, -4.013], [-2.007, 7.095, -2.007], [-6.02, 7.095, -2.007], [2.007, 7.095, -2.007], [-4.013, 5.676, -2.007], [-8.027, 5.676, -2.007], [0.0, 5.676, -2.007], [-4.013, 4.257, 0.0], [-4.013, 9.932, 0.0], [0.0, 4.257, 0.0], [-2.007, 8.514, 0.0], [-6.02, 8.514, 0.0], [-2.007, 2.838, 0.0], [-2.007, 7.095, 2.007], [-6.02, 7.095, 2.007], [2.007, 7.095, 2.007], [-4.013, 5.676, 2.007], [-8.027, 5.676, 2.007], [0.0, 5.676, 2.007], [-4.013, 4.257, 4.013], [-4.013, 9.932, 4.013], [0.0, 4.257, 4.013], [-2.007, 8.514, 4.013], [-6.02, 8.514, 4.013], [-2.007, 2.838, 4.013], [-2.007, 7.095, 6.02], [-6.02, 7.095, 6.02], [2.007, 7.095, 6.02], [-4.013, 5.676, 6.02], [-8.027, 5.676, 6.02], [0.0, 5.676, 6.02], [-3.919, 9.856, 8.085], [-3.998, 4.109, 8.074], [1.816, 3.052, 8.045], [-0.245, 4.415, 8.03], [-1.978, 2.652, 8.147], [-1.933, 8.232, 8.171], [-4.45, 6.906, 9.816], [2.117, 5.933, 10.142], [-1.036, 6.169, 9.812], [-2.779, 4.454, 10.445], [-3.116, 10.102, 10.466], [1.108, 2.928, 10.521], [-7.154, 6.505, 11.793], [-0.944, 8.752, 12.199], [-3.028, 6.246, 12.558], [-0.787, 3.811, 12.766], [0.998, 6.388, 12.947], [-4.784, 9.028, 12.776], [-5.403, 6.222, 13.931], [3.453, 6.206, 14.272], [-3.207, 4.755, 14.614], [1.174, 2.577, 14.828], [-2.812, 2.333, 14.808], [-2.779, 9.773, 14.686], [1.045, 5.052, 15.16], [-1.572, 7.077, 15.556], [-4.764, 9.164, 16.741], [-7.045, 6.422, 16.926], [-1.001, 3.594, 16.811], [-4.32, 5.034, 17.14], [1.344, 6.322, 17.521], [-3.398, 3.033, 19.436], [-5.05, 6.986, 19.406], [1.434, 4.034, 19.68], [-2.743, 9.597, 19.905], [-0.443, 1.148, 20.029], [-1.655, 6.027, 19.529]]}}], "notes_on_the_results": {"notes": ["the relaxation of cell 2 stopped before it had settled, so those values aren't a fully relaxed interface's", "in cell 4 part of the thin contact has sheared or left its crystal's sites, and the interface energy includes what that gained", "at electron barriers under 0.28 eV the Fermi level is inside r²SCAN's own conduction band, whose electrons may hold the barrier up", "at hole barriers under 0.02 eV the Fermi level is inside r²SCAN's own valence band, whose holes may hold the barrier up", "in all of its cells the two crystals have mixed, so the interface isn't abrupt: the barrier there is that of the mixed layer found, and not of the contact's own crystal and face, and the interface energy includes the heat of that reaction, as far as this thin cell and short search let it go", "the search could add or remove atoms at the chemical potentials given, as if from a reservoir, and the interface energy includes what that gained; had the two crystals been their only source, with pure elements left over, the same cells would give −1.69 J/m², or less if those elements reacted in turn", "in cell 2 the thin contact has sheared, changed its structure or lost its order, as most atoms in its middle have left its crystal's sites, and the interface energy includes what that gained"]}, "run_times": ["structure search with the learned potential PET-MAD, 5 runs (71 to 163 atoms): 224 to 693 s each on 16 vCPUs (AMD EPYC, Intel Xeon).", "r²SCAN relaxation in our DFT code, 3 runs (71 to 163 atoms): 208 to 595 s each on 16 vCPUs (AMD EPYC, Intel Xeon).", "r²SCAN single point in our DFT code (71 atoms): 177 s on 16 vCPUs (AMD EPYC).", "r²SCAN single point in our DFT code (108 atoms): 119 s on 16 vCPUs (AMD EPYC).", "r²SCAN single point in our DFT code (163 atoms): 131 s on 60 vCPUs (AMD EPYC).", "structure search with the learned potential PET-MAD, 3 runs (104 to 142 atoms): 495 to 551 s each on 16 vCPUs (Intel Xeon).", "r²SCAN relaxation of a contact's cell in our DFT code (110 atoms): 201 s on 16 vCPUs (Intel Xeon).", "r²SCAN single point of a contact's cell in our DFT code (110 atoms): 338 s on 32 vCPUs (Intel Xeon).", "r²SCAN single point of the bulk semiconductor in our DFT code (2 atoms): 5 s on 16 vCPUs (Intel Xeon).", "r²SCAN single points of the bulk references in our DFT code (2 atoms): 3 s on 16 vCPUs (AMD EPYC).", "r²SCAN single points of the bulk references in our DFT code, 3 runs (1 to 2 atoms): 3 to 7 s each on 8 vCPUs (AMD EPYC, Intel Xeon)."]}